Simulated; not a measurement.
{"formula": "Mg2AlSbO6", "space_group": "R3", "property": "orbital make-up of the electronic states", "method": {"name": "r²SCAN, with Löwdin's projections of the states", "program": "our DFT code", "known_error": "In our tests on 61 crystals, our DFT code and VASP agreed within 0.05 eV on a centre and 1 point on a share nine times in ten, but another choice of orbitals often changes a share by 10 to 60% of itself, and typically moves a centre by 0.1 eV, or by 0.3 for an early metal's d and 0.7 for a metal's p."}, "notes": ["Our DFT code projects the states on free atoms' orbitals, made orthogonal by Löwdin's method, and our own script averages over energy, so counts and shares are approximate.", "A shell's centre is the mean energy of the middle 80% of its filled states, over all its element's atoms, and its marks are the means around their 10% and 90% points. Its count includes its share of the bonds, so a formally empty shell has one too.", "What a shell has below the lowest energy that is counted, as in the 2s bands of N, O and F, is left out, so its count can be short.", "Energies are from the valence-band top, and states are counted down to −12 eV, or −17 for Sb 5s. A shell may have gaps between its marks, so its centre is a mean and needn't be a level. Weight in a distant band can pull a mark far out, and the centre too.", "The shares of the highest filled and the lowest empty state are means over any states that are degenerate with them. Those within 0.3 eV can differ, since a flatter band nearby can outweigh that state.", "These states are calculated without spin–orbit coupling, which would split Sb 5p.", "The remaining notes are on the crystal's structure and ground state.", "The gap in r²SCAN is typically 20 to 30% too narrow, by our tests."], "caution": "Some of these results are doubtful; see the notes after them.", "structure": {"cell": {"a": 5.072, "c": 13.479}, "sites": [["Mg", "3a", 0, 0, 0], ["Mg", "3a", 0, 0, 0.4996], ["Al", "3a", 0, 0, 0.2111], ["Sb", "3a", 0, 0, 0.7088], ["O", "9b", 0.0453, 0.6994, 0.2784], ["O", "9b", 0.0508, 0.3579, 0.7806]], "relaxed_in": "r²SCAN", "starting_structure": "a calculated one from the Alexandria database"}, "values": {"filled_shells": {"Al 3p": {"electrons_per_atom": 0.7, "centre_eV": -3.6, "lower_mark_eV": -5.8, "upper_mark_eV": -1.7}, "Sb 5s": {"electrons_per_atom": 0.7, "centre_eV": -7.75, "lower_mark_eV": -8.2, "upper_mark_eV": -5.9}, "Sb 5p": {"electrons_per_atom": 1.1, "centre_eV": -4.42, "lower_mark_eV": -5.6, "upper_mark_eV": -2.4}, "O 2p": {"electrons_per_atom": 5.2, "centre_eV": -1.99, "lower_mark_eV": -5.0, "upper_mark_eV": -0.3}}, "shares_within_0.3_eV_of_the_valence_band_top_percent": {"O 2p": 98, "the rest": 2}, "shares_within_0.3_eV_of_the_conduction_band_bottom_percent": {"Sb 5s": 28, "O 2p": 25, "Al 3p": 1, "the rest": 46}, "shares_of_the_highest_filled_state_percent": {"O 2p": 99, "the rest": 1}, "shares_of_the_lowest_empty_state_percent": {"Sb 5s": 27, "O 2p": 21, "the rest": 51}}, "ground_state": {"method": "r²SCAN", "program": "our DFT code", "energy_above_hull_meV_per_atom": 33, "magnetic_order": "none"}, "notes_on_the_results": {"notes": ["The rest of the states lies in shells that aren't named, such as most elements' outer s, or in no orbital, as between the atoms. At the conduction-band bottom it is so large that the named shells are a poor description. Most metals' empty p shells aren't projected on, so their neighbours' counts and shares take in part of that weight."]}, "run_times": {"this_property": ["Our DFT code, r²SCAN single point with density of states (10 atoms, 6×6×6 k-mesh, 13×13×13 k-mesh for the density of states): 19 s on 16 vCPUs (AMD EPYC)."]}}